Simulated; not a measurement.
{"formula": "FeGaGe", "space_group": "Fddd", "property": "vacancy", "of": {"defect": "Ga vacancy", "charge": 0}, "method": {"name": "r²SCAN supercell, relaxed in a fixed cell", "program": "dft", "known_error": "In 25 pure metals the vacancy's energy was 0.3 eV from the measured one on average and up to 1.1 eV off; no alloy or metallic compound was checked, and of magnetic compounds only two oxides, whose O vacancies were 0.3 and 0.9 eV too high."}, "notes": ["It is in an antiferromagnetic supercell of 48 atoms that repeats every 9.3 Å.", "In the compound the chemical potential of Ga is at most its element's, and wherever it is lower, the vacancy costs less by as much.", "The remaining notes are on the crystal's structure and ground state.", "r²SCAN puts the magnetic metals Cr, Fe and Co too low in energy beside many of their compounds, so one that has been made can seem unstable, most of all where that element is among its competing phases.", "r²SCAN can give a metal moments that are too large, or that the real one lacks, and can choose the wrong order."], "structure": {"origin_choice": 2, "cell": {"a": 4.835, "b": 8.602, "c": 16.556}, "sites": [["Fe", "16g", 0.125, 0.125, 0.2522], ["Ga", "16f", 0.125, 0.287, 0.125], ["Ge", "16g", 0.125, 0.125, 0.5443]], "relaxed_in": "r²SCAN", "starting_structure": "a calculated one from the Alexandria database"}, "values": {"formation_energy_with_its_atom_put_in_its_element_eV": 1.39, "the_same_with_no_atom_moved_eV": 1.62, "element_as": "α-Ga (space group Cmce)", "change_of_net_moment_muB": 0.1}, "ground_state": {"method": "r²SCAN", "program": "dft", "energy_above_hull_meV_per_atom": 94, "magnetic_order": "antiferromagnetic"}, "notes_on_the_results": {"notes": ["Relaxing moves the nearest atoms: 4 Fe by 0.07 Å outwards; 3 Ga by 0.04 to 0.17 Å inwards.", "A learned potential (PET-OMat) gave DFT its first guess, and found no other low minimum by pushing the atoms around this vacancy."]}, "run_times": {"this_property": ["The learned potential PET-OMat, relaxations of a supercell with a vacancy (47 atoms, 1 defect position): 23 s on 16 vCPUs (AMD EPYC).", "r²SCAN relaxation in a fixed cell, 2 runs (24 k-points, spin-polarised, 4 steps): 1.9 min (47 atoms) and 1.9 min (48 atoms) on 16 vCPUs (AMD EPYC).", "r²SCAN single point, 4 runs (spin-polarised): from 18 s (12 atoms, 96 k-points) to 13 min (47 atoms, 245 k-points) on 16 vCPUs (AMD EPYC), summing to 17 min.", "Together these used 5.6 vCPU-hours.", "Its runs, timed or not, include those on the perfect crystal, but not any shared ones behind its element's energy."]}}